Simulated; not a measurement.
{"formula": "Cs3CeAc3S8", "space_group": "R-3m", "property": "electric field gradients and quadrupole couplings", "method": {"name": "r²SCAN+rVV10", "program": "dft", "known_error": "In our tests on 74 crystals, 83 quadrupole couplings of various elements lay typically 10% from the measured ones, and within 25% four times in five, though small ones can be far off."}, "notes": ["The gradients are for atoms at rest. Vzz is the tensor's principal value of largest size. A coupling is the size of eQVzz/h, for the isotope's tabulated quadrupole moment Q (Stone, IAEA, INDC(NDS)-0833, 2021). A site's number counts its element's sites in the structure's order.", "Spin–orbit coupling is left out, which can move the gradients at and beside Ce. In our tests it moved some heavy elements' by next to nothing, and Bi's in Bi₂Se₃ by over half.", "We haven't compared a gradient at Ac with measurement, so the known error doesn't cover it.", "The remaining notes are on the crystal's structure and ground state.", "r²SCAN leaves the 4f electron of trivalent Ce at the Fermi level, which can make an insulator a metal. A partly filled 4f shell has several states in r²SCAN, and a calculation can end in one that is up to 0.1 eV per atom above the lowest.", "The gap in r²SCAN+rVV10 is typically 20 to 30% too narrow, by our tests.", "With spin–orbit coupling a gap in r²SCAN+rVV10 is usually too narrow, so it needn't be nearer the real one than the gap without."], "caution": "The crystal's structure or ground state is in some doubt; see the notes after the results.", "structure": {"cell": {"a": 8.734, "c": 24.371}, "sites": [["Cs", "9d", 0.5, 0, 0.5], ["Ce", "3a", 0, 0, 0], ["Ac", "9e", 0.5, 0, 0], ["S", "6c", 0, 0, 0.2685], ["S", "18h", 0.1546, 0.8454, 0.0604]], "relaxed_in": "r²SCAN+rVV10", "starting_structure": "a calculated one from the Alexandria database"}, "values": {"sites": {"Cs": {"Vzz_1e21_V_per_m2": -11.3, "asymmetry": 0.16, "isotope": "133Cs", "quadrupole_coupling_size_MHz": 0.938, "highest_NQR_line_MHz": 0.201}, "Ce": {"Vzz_1e21_V_per_m2": 8.06, "asymmetry": 0.0}, "Ac": {"Vzz_1e21_V_per_m2": 21.5, "asymmetry": 0.24}, "S1": {"Vzz_1e21_V_per_m2": 1.02, "asymmetry": 0.0, "Vzz_axis": "along c", "isotope": "33S", "quadrupole_coupling_size_MHz": 1.7, "highest_NQR_line_MHz": 0.852}, "S2": {"Vzz_1e21_V_per_m2": 1.19, "asymmetry": 0.62, "Vzz_axis": "towards a neighbouring Ce", "isotope": "33S", "quadrupole_coupling_size_MHz": 1.99, "highest_NQR_line_MHz": 1.06}}}, "ground_state": {"method": "r²SCAN+rVV10", "program": "dft", "energy_above_hull_meV_per_atom": 42, "magnetic_order": "none"}, "notes_on_the_results": {"notes": ["By Löwdin's projections, S1's p orbital along the axis of Vzz holds 1.55 electrons, and the two across it 1.57 each on average; S2's p orbital along the axis of Vzz holds 1.53 electrons, and the two across it 1.57 each on average. These counts move charge from anions to cations, so they compare only between sites with like neighbours, and to about 0.03 electron. In our tests an imbalance of under 0.2 electron followed the gradient poorly.", "The remaining notes are on the crystal's structure and ground state.", "Its Ce comes out tetravalent, with no moment, which is doubtful in a compound without N, O, F or Cl: in our tests Ce was trivalent in all 30 such compounds that had a gap and a measured structure, though most of their formulas ask for that. So the real crystal, if it exists, may have moments on Ce, and then a narrower gap or none, whatever the method's usual error."]}, "run_times": {"this_property": ["r²SCAN+rVV10 single point with electric field gradients (15 atoms, 108 k-points): 26 s on 16 vCPUs (Intel Xeon).", "r²SCAN+rVV10 single point (15 atoms, 108 k-points): 24 s on 16 vCPUs (Intel Xeon).", "Together these used 13 vCPU-minutes."]}}